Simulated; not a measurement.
{"formula": "SnGeSe2", "space_group": "P2_1/m", "property": "relaxed structure and formation energy", "method": {"name": "r²SCAN+rVV10", "program": "dft"}, "notes": ["DFT took every step of the relaxation. No distortion of lower symmetry was looked for, except any that an order of spins or orbitals brings, so the crystal may be unstable against one.", "The values with spin–orbit coupling rest on a further run, with no atom moved. All the others leave it out.", "The hull is built from a list of measured and predicted phases of these elements, in the same method. Most of those were relaxed by a learned potential and then loosely by DFT, which in a few left the potential's cell as it was.", "A label such as Se1 counts that element's sites, in the structure's order.", "The formation energy is relative to grey Sn, diamond Ge and trigonal Se."], "caution": "Some of these results are doubtful; see the notes after them.", "structure": {"cell": {"a": 7.085, "b": 4.08, "c": 7.252, "beta": 109.1}, "sites": [["Sn", "2e", 0.2338, 0.25, -0.0106], ["Ge", "2e", 0.7264, 0.25, 0.4942], ["Se", "2e", 0.0023, 0.25, 0.2528], ["Se", "2e", 0.4904, 0.25, 0.7199]], "relaxed_in": "r²SCAN+rVV10", "before_relaxation": {"source": "a calculated one from the Alexandria database", "space_group": "P2_1/m", "cell": {"a": 7.194, "b": 4.141, "c": 7.214, "beta": 109.59}, "sites": [["Sn", "2e", 0.2458, 0.25, 0.0042], ["Ge", "2e", 0.7431, 0.25, 0.5101], ["Se", "2e", 0.011, 0.25, 0.2644], ["Se", "2e", 0.4982, 0.25, 0.7299]]}}, "values": {"formation_energy_eV_per_atom": -0.292, "energy_above_hull_meV_per_atom": 68, "cohesive_energy_eV_per_atom": 3.52, "band_gap_eV": 0.0, "states_at_fermi_level_per_eV_per_atom": 0.002, "unenhanced_sommerfeld_coefficient_mJ_per_K2_per_mol_of_atoms": 0.005, "density_g_per_cm3": 5.86, "volume_Å3_per_atom": 24.76, "magnetic_order": "none", "formation_energy_with_spin_orbit_eV_per_atom": -0.286, "band_gap_with_spin_orbit_eV": 0.0, "states_at_fermi_level_with_spin_orbit_per_eV_per_atom": 0.002, "dimensions_of_bonding": 3, "is_polar": false, "nearest_neighbours_Å": {"Ge–Se": 2.7, "Sn–Se": 2.85}, "neighbours": {"Sn": "6 Se at 2.85 to 3.12 Å [SnSe₆ octahedron, angles 82 to 94°]", "Ge": "6 Se at 2.70 to 3.02 Å [GeSe₆ octahedron, uneven bonds, angles 86 to 97°]", "Se1": "3 Sn (2 at 2.85 and 1 at 2.90 Å) and 3 Ge (2 at 2.99 and 1 at 3.02 Å)", "Se2": "3 Ge (1 at 2.70 and 2 at 2.72 Å) and 3 Sn (1 at 3.07 and 2 at 3.12 Å)"}, "shortest_distances_of_other_pairs_Å": {"Ge–Ge": 3.83, "Sn–Sn": 3.94}, "lowest_mixture_of_other_formulas": [{"formula": "GeSe", "space_group": "R-3m", "share_of_atoms": 0.5, "formation_energy_eV_per_atom": -0.242, "structure_is_from": "Alexandria"}, {"formula": "SnSe", "space_group": "Pnma", "share_of_atoms": 0.5, "formation_energy_eV_per_atom": -0.478, "structure_is_from": "the Materials Project"}], "energy_above_that_mixture_meV_per_atom": 68, "lower_form_from_a_second_start": {"space_group": "P2_1/m", "cell": {"a": 8.62, "b": 3.984, "c": 6.123, "beta": 108.15}, "sites": [["Sn", "2e", 0.2541, 0.25, 0.0421], ["Ge", "2e", 0.7551, 0.25, 0.4989], ["Se", "2e", -0.0674, 0.25, 0.2314], ["Se", "2e", 0.4226, 0.25, 0.7184]]}}, "notes_on_the_results": {"notes": ["The states at the Fermi level are averaged over about 0.1 eV. The mesh of k-points doesn't resolve so few, so they and the Sommerfeld coefficient are only rough.", "Through its 6 Se, Sn shares edges with 6 Sn and 6 Ge, and corners with 6 Ge. Through its 6 Se, Ge shares edges with 6 Sn and 6 Ge, and corners with 6 Sn.", "Started from a learned potential's guess instead, DFT relaxes the crystal into another form, with space group P2_1/m and 24.98 Å³ per atom, which is 21 meV per atom lower.", "Neighbours in that form: Sn has 6 Se (3 at 2.77 to 2.80 and 3 at 3.32 to 3.37 Å) and 2 Ge at 3.47 Å [1 more Se at 3.94 Å]. Ge has 3 Se (1 at 2.57 and 2 at 2.61 Å) and 2 Sn at 3.47 Å [GeSe₃, with angles of 93 and 99°]. Se1 has 1 Ge at 2.57 Å and 3 Sn (2 at 2.77 and 1 at 3.32 Å). Se2 has 2 Ge at 2.61 Å and 3 Sn (1 at 2.80 and 2 at 3.37 Å). The shortest Sn–Sn distance is 3.98 Å and Ge–Ge 3.98 Å.", "In that form the strongest bonds, judged by their lengths, form chains, and the shortest contact between those is Sn–Se at 3.32 Å.", "The other values and the later notes are of the crystal, and not of that form.", "Another structure of this formula, one from the Materials Project in space group Pmc2_1, lies 47 meV per atom below the crystal. That structure has a formation energy of −0.339 eV per atom and 25.3 Å³ per atom, and is listed with 8 atoms in its primitive cell. On its own mesh of k-points, that structure's gap is 1.0 eV in r²SCAN+rVV10.", "The GeSe in the mixture lies 29 meV per atom below a measured form, which is in space group Pnma (COD 1528768).", "No moments survive from a start with parallel spins.", "Any gap is under 0.05 eV, as the valence and conduction bands touch or nearly do.", "With spin–orbit coupling any gap is at most 0.04 eV.", "Its bands, in r²SCAN+rVV10, touch or overlap only slightly, and that functional can close a real gap."], "on_the_method": {"known_error": "On compounds with a large volume per atom in our tests, it missed measured formation enthalpies by 0.06 eV per atom and volumes by 1.7% on average. Its competing phases and elements may have used any of our builds. Put on one zero, their energies agreed within 0.13 meV per atom in nine of ten, but about one magnetic run in fifty ended in another state."}}, "run_times": {"relaxation_and_ground_state": ["The learned potential PET-MAD, first guess at the structure, which DFT may not use (8 atoms): 21 s on 4 vCPUs (AMD EPYC).", "r²SCAN+rVV10 single point, 2 runs (8 atoms, spin-polarised): 11 s (54 k-points) and 13 s (48 k-points) on 4 vCPUs (AMD EPYC).", "r²SCAN+rVV10 relaxation, 5 runs (8 atoms): from 8 s (96 k-points, 2 steps) to 29 s (200 k-points, 12 steps) on 16 vCPUs (AMD EPYC), summing to 86 s.", "r²SCAN+rVV10 relaxation, 2 runs (8 atoms, 54 k-points, 6 steps): 14 to 19 s each on 4 vCPUs (AMD EPYC).", "r²SCAN+rVV10 single point with band energies, 4 runs (8 atoms, 120 k-points): from 7 s (bands at 61 k-points) to 23 s (bands at 1,062 k-points) on 16 vCPUs (AMD EPYC), summing to 51 s.", "r²SCAN+rVV10 single point with band energies, 3 runs (8 atoms, 120 k-points): from 12 s (bands at 39 k-points) to 17 s (bands at 52 k-points) on 4 vCPUs (AMD EPYC), summing to 42 s.", "r²SCAN+rVV10 single point with density of states (8 atoms, 96 k-points, 768-point k-mesh for the density of states): 10 s on 16 vCPUs (Intel Xeon).", "r²SCAN+rVV10+SOC single point with density of states (8 atoms, 96 k-points, 768-point k-mesh for the density of states): 32 s on 16 vCPUs (AMD EPYC).", "r²SCAN+rVV10+SOC single point with band energies (8 atoms, 96 k-points, bands at 16 k-points): 49 s on 16 vCPUs (AMD EPYC).", "Together these used 69 vCPU-minutes."]}}